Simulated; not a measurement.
{"series": "Zn(dmap)* → Zn* + dmap* (dmap is 1-dimethylamino-2-propoxide, C5H12NO), on the clean faces of conductors", "what_changes": "the face", "about": "These values are gathered from the members' own records, and the series may have further members that aren't given here. A pair of members is compared in the methods that have both. The methods disagree on it if two put it in opposite orders, each by more than any stated margin, and it's otherwise too close to tell if one is within that margin. Signs are counted likewise. A percentage is null where the mean size is within the margin. Agreement between methods doesn't show that they're right.", "quantities": [{"quantity": "the reaction's energy, in eV", "methods_and_checks": ["Plane-wave PAW DFT. rev-vdW-DF2 made the structures and vibrations, from starts that learned potentials proposed, and r²SCAN+rVV10, optB88-vdW and RPBE are single points on those structures. optB88-vdW is close kin to rev-vdW-DF2, so their agreement shows little, and RPBE has no dispersion, so it binds large fragments too weakly. A star marks what is adsorbed. Each fragment is alone in its cell on a clean face, where a film that grows is crowded and rough. Energies are electronic, with no zero-point energy unless they say so. Against 9 binding energies of H, O and small molecules on Ru, Rh and Ir, derived from measurements, the mean absolute error was 0.33 eV (29% of the mean size) in rev-vdW-DF2, 0.49 (43%) in r²SCAN+rVV10, 0.33 (29%) in optB88-vdW and 0.29 (25%) in RPBE. In rev-vdW-DF2, all of them were too strong. RPBE's error is mostly that of NH₃ and two alkanes, which it binds too weakly or not at all. In rev-vdW-DF2, 7 differences between them of over 0.2 eV (0.61 on average) were 25% off, and 100% had the right sign. So rev-vdW-DF2 missed our pass mark (0.2 eV and 25%, with differences under 50% off and 85% right in sign). Trends between faces are barely tested. No measured case had a halogen, a precursor or a large ligand, or was on Mo or a compound. In all 26 whole reactions that were checked against tabulated enthalpies (of metal halides, carbonyls and RuO₄), all four methods put the way from the gaseous precursor to the film too far uphill, by a mean 1.6 to 1.9 eV a molecule (47% to 57% of the mean size). Their spread doesn't show this error, and how it's shared among the steps is unknown."], "members": [{"member": "Cu(111)", "rev-vdW-DF2": 0.31, "r²SCAN+rVV10": 0.27, "optB88-vdW": 0.31, "RPBE": 0.89}, {"member": "Ni(111)", "rev-vdW-DF2": -0.08, "r²SCAN+rVV10": -0.03, "optB88-vdW": -0.11, "RPBE": 0.23}], "agreement": {"margin": 0.05, "all methods but RPBE": {"on_each_member's_sign": {"agree": 1, "disagree": 0, "too_close_to_tell": 1}, "on_each_pair's_order": {"agree": 1, "disagree": 0}}, "all methods": {"on_each_member's_sign": {"agree": 1, "disagree": 1}, "on_each_pair's_order": {"agree": 1, "disagree": 0}}, "r²SCAN+rVV10 against rev-vdW-DF2": {"on_each_member's_sign": {"agree": 1, "disagree": 0, "too_close_to_tell": 1}, "on_each_pair's_order": {"agree": 1, "disagree": 0}, "mean_difference": 0.005, "mean_absolute_difference_as_percent_of_the_mean_size": 23.1, "mean_absolute_difference_in_changes_between_members_as_percent_of_their_mean_size": 23.1}, "optB88-vdW against rev-vdW-DF2": {"on_each_member's_sign": {"agree": 2, "disagree": 0}, "on_each_pair's_order": {"agree": 1, "disagree": 0}, "mean_difference": -0.015, "mean_absolute_difference_as_percent_of_the_mean_size": 7.7, "mean_absolute_difference_in_changes_between_members_as_percent_of_their_mean_size": 7.7}, "RPBE against rev-vdW-DF2": {"on_each_member's_sign": {"agree": 1, "disagree": 1}, "on_each_pair's_order": {"agree": 1, "disagree": 0}, "mean_difference": 0.445, "mean_absolute_difference_as_percent_of_the_mean_size": 228.2, "mean_absolute_difference_in_changes_between_members_as_percent_of_their_mean_size": 69.2}}}, {"quantity": "the barrier, as the rise from the reactants to the highest of them, the top and the products, in eV", "methods_and_checks": ["Plane-wave PAW DFT. rev-vdW-DF2 made the structures and vibrations, from starts that learned potentials proposed, and r²SCAN+rVV10, optB88-vdW and RPBE are single points on those structures. optB88-vdW is close kin to rev-vdW-DF2, so their agreement shows little, and RPBE has no dispersion, so it binds large fragments too weakly. A star marks what is adsorbed. Each fragment is alone in its cell on a clean face, where a film that grows is crowded and rough. Energies are electronic, with no zero-point energy unless they say so. Against 15 barriers of small molecules on Ru, Rh, Ir and NiAl, derived from measurements (three are those of functionals that match molecular beams, one of them RPBE), the mean absolute error was 0.41 eV (46% of the mean size) in rev-vdW-DF2, 0.50 (55%) in r²SCAN+rVV10, 0.35 (39%) in optB88-vdW and 0.16 (18%) in RPBE. On average rev-vdW-DF2 put the 7 from the gas 0.56 eV (77%) too low, the 5 splittings on the surface 0.29 eV (31%) too low and the 3 recombinations 0.28 eV (22%) too high. In rev-vdW-DF2, 29 differences between them of over 0.2 eV (0.87 on average) were 58% off, and 86% had the right sign. So rev-vdW-DF2 missed our pass mark (0.2 eV and 25%, with differences under 50% off and 85% right in sign). RPBE met it. Trends between faces are barely tested. No measured case had a halogen, a precursor or a large ligand, or was on Mo or a silicide. In all 26 whole reactions that were checked against tabulated enthalpies (of metal halides, carbonyls and RuO₄), all four methods put the way from the gaseous precursor to the film too far uphill, by a mean 1.6 to 1.9 eV a molecule (47% to 57% of the mean size). Their spread doesn't show this error, and how it's shared among the steps is unknown."], "members": [{"member": "Cu(111)", "rev-vdW-DF2": 0.73, "r²SCAN+rVV10": 0.77, "optB88-vdW": 0.72, "RPBE": 0.97}, {"member": "Ni(111)", "r²SCAN+rVV10": 0.7, "optB88-vdW": 0.58, "RPBE": 0.61}]}]}